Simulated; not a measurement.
{"formula": "Sr2InOsO6", "space_group": "P2_1/c", "property": "Bader charges", "method": {"name": "r²SCAN, with Bader's analysis of the density", "program": "our DFT code", "known_error": "In our tests on over 100 crystals, our DFT code's and VASP's mean charges of an element differed by 0.01 e in the median, and by about 0.3 e at most, in perchlorates, where our DFT code's match a calculation with all the electrons."}, "notes": ["A Bader charge is not an oxidation state: in a salt it's usually smaller, and in an alloy it also counts how the atoms share the space.", "Our own script averages the atoms' charges, and gives any maximum of the density on a bond between two like atoms of a non-metal or metalloid to those atoms.", "The values leave out spin–orbit coupling.", "The remaining notes are on the crystal's structure and ground state.", "With spin–orbit coupling a gap in r²SCAN is usually too narrow, so it needn't be nearer the real one than the gap without.", "The magnetic orders were compared without spin–orbit coupling, which is strong on Os, and can change which is lowest.", "r²SCAN can choose the wrong magnetic order, or give one to a crystal that really has none."], "caution": "The crystal's structure or ground state is in some doubt; see the notes after the results.", "values": {"mean_charges_e": {"Sr": 1.63, "In": 2.0, "Os": 2.33, "O": -1.26}, "mean_basin_volumes_Å3": {"Sr": 15.9, "In": 11.0, "Os": 10.6, "O": 13.0}}, "structure": {"cell": {"a": 5.701, "b": 5.718, "c": 9.858, "beta": 125.16}, "sites": [["Sr", "4e", 0.2566, 0.0318, 0.7502], ["In", "2a", 0, 0, 0], ["Os", "2d", 0.5, 0, 0.5], ["O", "4e", 0.1914, 0.0145, 0.2614], ["O", "4e", 0.263, 0.7049, 0.0361], ["O", "4e", 0.3348, 0.226, 0.0376]], "relaxed_in": "r²SCAN", "starting_structure": "a calculated one from the Materials Project"}, "ground_state": {"method": "r²SCAN", "program": "our DFT code", "energy_above_hull_meV_per_atom": 0, "magnetic_order": "antiferromagnetic"}, "notes_on_the_results": {"notes": ["The remaining notes are on the crystal's structure and ground state.", "Learned potentials relaxed some other structures of this formula and put them higher, and DFT didn't calculate them, so one may still be lower.", "The ground state's band edges weren't searched for again with spin–orbit coupling, so its gap with that may be too wide.", "Without a U, the gap in r²SCAN of a compound with moments on an open d shell can be several times too narrow."]}, "run_times": {"this_property": ["Our DFT code, r²SCAN single point with Bader charges (40 atoms, 96 k-points, spin-polarised): 2.1 min on 16 vCPUs (AMD EPYC)."]}}